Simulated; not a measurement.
{"formula": "Y2Br2F", "space_group": "C2/m", "property": "relaxed structure and formation energy", "method": {"name": "r²SCAN+rVV10", "program": "dft"}, "notes": ["The hull is built from a list of measured and predicted phases of these elements, in the same method. Most of those were relaxed by a learned potential and then loosely by DFT, which in a few left the potential's cell as it was.", "In our tests the cohesive energies of 22 transition metals missed by 0.4 eV per atom on average, and a compound carries its elements' errors in proportion.", "A label such as Y1 counts that element's sites, in the structure's order.", "The formation energy is relative to hcp Y (ferromagnetic in r²SCAN+rVV10, unlike the real metal; the moments lower that metal by about 40 meV per Y atom), solid Br₂ and F₂ molecules.", "Our list of phases has no other structure of this formula, so none was compared."], "caution": "Some of these results are doubtful; see the notes after them.", "structure": {"cell": {"a": 14.974, "b": 3.794, "c": 11.469, "beta": 127}, "sites": [["Y", "4i", 0.0916, 0, 0.4647], ["Y", "4i", 0.3553, 0, 0.2219], ["Br", "4i", 0.1241, 0, 0.9615], ["Br", "4i", 0.2277, 0, 0.3395], ["F", "4i", 0.4612, 0, 0.6765]], "relaxed_in": "r²SCAN+rVV10", "before_relaxation": {"source": "a calculated one from the Open Quantum Materials Database", "space_group": "C2/m", "cell": {"a": 15.226, "b": 3.792, "c": 11.284, "beta": 125.34}, "sites": [["Y", "4i", 0.0876, 0, 0.4594], ["Y", "4i", 0.3578, 0, 0.2212], ["Br", "4i", 0.1304, 0, 0.9727], ["Br", "4i", 0.2378, 0, 0.3483], ["F", "4i", 0.4635, 0, 0.6859]]}}, "values": {"formation_energy_eV_per_atom": -2.353, "energy_above_hull_meV_per_atom": 35, "cohesive_energy_eV_per_atom": 4.86, "band_gap_eV": 0.72, "gap_is_direct": false, "least_direct_gap_eV": 0.94, "density_g_per_cm3": 4.55, "volume_Å3_per_atom": 26.02, "magnetic_order": "none", "dimensions_of_bonding": 3, "is_polar": false, "nearest_neighbours_Å": {"Y–F": 2.25, "Y–Br": 2.91}, "neighbours": {"Y1": "2 F at 2.30 Å (111° apart), 3 Br (2 at 2.94 and 1 at 3.12 Å) and 3 Y (1 at 3.30 and 2 at 3.47 Å) [1 more Br at 3.91 Å]", "Y2": "1 F at 2.25 Å, 4 Br (1 at 2.91, 1 at 2.93 and 2 at 2.98 Å) and 2 Y at 3.47 Å", "Br1": "3 Y (1 at 2.91 and 2 at 2.98 Å)", "Br2": "4 Y (1 at 2.93, 2 at 2.94 and 1 at 3.12 Å)", "F": "3 Y (1 at 2.25 and 2 at 2.30 Å)"}, "lowest_mixture_of_other_formulas": [{"formula": "Y2Br3", "space_group": "C2/m", "share_of_atoms": 0.667, "formation_energy_eV_per_atom": -1.764, "structure_is_from": "the Materials Project"}, {"formula": "YF3", "space_group": "Pnma", "share_of_atoms": 0.267, "formation_energy_eV_per_atom": -4.542, "structure_is_from": "the Materials Project"}, {"formula": "Y", "share_of_atoms": 0.067}], "energy_above_that_mixture_meV_per_atom": 35}, "notes_on_the_results": {"notes": ["DFT reaches this structure both by itself and after a learned potential has taken the relaxation's first steps. No distortion of lower symmetry was looked for, except any that an order of spins or orbitals brings, so the crystal may be unstable against one.", "Through its 3 Br and 2 F, Y1 shares edges with 4 Y, and corners with 5 Y (Y–F/Br–Y 78 to 180°). Through its 4 Br and 1 F, Y2 shares edges with 2 Y, and corners with 7 Y (Y–F/Br–Y 78 to 180°).", "No moments survive from a start with parallel spins.", "The band gap is indirect, from a point near k = (0, 0.21, 0.5) to a point near k = (0.63, 0.43, 0.03). The least direct gap lies at the zone-boundary point k = (1, 0, 0). Here k is in the reciprocal axes of the conventional cell.", "At its size, the gap in r²SCAN+rVV10 is typically 20 to 40% too narrow, by our tests, and can be under half the real one."], "on_the_method": {"known_error": "On compounds with a large volume per atom in our tests, it missed measured formation enthalpies by 0.06 eV per atom and volumes by 1.7% on average. Its competing phases and elements may have used any of our builds. Put on one zero, their energies agreed within 0.13 meV per atom in nine of ten, but about one magnetic run in fifty ended in another state."}}, "run_times": {"relaxation_and_ground_state": ["The learned potential PET-MAD, first guess at the structure, which DFT may not use (10 atoms): 10 s on 4 vCPUs (AMD EPYC).", "r²SCAN+rVV10 single point, 3 runs (10 atoms): from 9 s (40 k-points, spin-polarised) to 26 s (144 k-points) on 4 vCPUs, summing to 45 s.", "r²SCAN+rVV10 single point, 2 runs (10 atoms, 160 k-points): 9 to 10 s each on 16 vCPUs (Intel Xeon).", "r²SCAN+rVV10 relaxation, 2 runs (10 atoms): 8 s (40 k-points, 6 steps) and 10 s (81 k-points, 7 steps) on 16 vCPUs (Intel Xeon).", "r²SCAN+rVV10 single point with band energies, 3 runs (10 atoms, 108 k-points): from 8 s (bands at 30 k-points) to 15 s (bands at 158 k-points) on 16 vCPUs (Intel Xeon), summing to 32 s.", "Together these used 22 vCPU-minutes."]}}